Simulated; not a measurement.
{"formula": "LaZn2", "space_group": "P6/mmm", "property": "magnetic ground state among collinear orders", "method": {"name": "r²SCAN", "program": "dft", "known_error": "On metals with no moment on V to Ni or in an f shell in our tests, it told rightly whether a magnet has a net moment or is an antiferromagnet in 4 of 7, gave moments to 7 of 18 that have no magnetic order, and made weak magnets' moments several times too large. Its competing phases and elements may have used any of our builds. Put on one zero, their energies agreed within 0.13 meV per atom in nine of ten, but about one magnetic run in fifty ended in another state."}, "notes": ["The moments are spins alone, and a site's is that within a sphere whose radius is about 0.4 of its atom's shortest bond.", "The polarisation is averaged over about 0.1 eV."], "caution": "Some of these results are doubtful; see the notes after them.", "structure": {"cell": {"a": 4.591, "c": 3.757}, "sites": [["La", "1a", 0, 0, 0], ["Zn", "2d", "1/3", "2/3", 0.5]], "relaxed_in": "r²SCAN", "starting_structure": "a calculated one from the Alexandria database"}, "values": {"magnetic_order": "ferromagnetic", "kind_of_order_is_decided_in_this_method": true, "net_moment_μB_per_formula_unit": 0.41, "magnetisation_T": 0.069, "site_moments_μB": {"La": 0.12}, "spin_polarisation_at_fermi_level_percent": 26, "list_of_orders": [{"order": "parallel spins", "energy_meV_per_magnetic_atom": 0}, {"order": "no moments", "energy_meV_per_magnetic_atom": 18.5}]}, "ground_state": {"method": "r²SCAN", "program": "dft", "energy_above_hull_meV_per_atom": 28}, "notes_on_the_results": {"notes": ["By their coarse meshes of k-points, the list's energies can be several meV off.", "The crystal lies 28 meV per atom above another structure of this formula, one from the Materials Project in space group Imma.", "DFT often gives a metal weak moments that the real one lacks, so this one's may not be real.", "This is the lowest state found from five collinear starts. The list's distances and energies, per La, are from rougher runs with fewer k-points, on the structure relaxed from parallel spins. With the two compared states relaxed and with the full k-points, the best other state lies 5.9 meV per La higher. Most of the moment lies outside the spheres of the atoms that count as magnetic, so these energies aren't couplings between those atoms' spins."]}}